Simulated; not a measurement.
{"step": "CH3OH* → CH3O* + H*", "covered_by": "PhEt*, 2 in the cell, or 1.2 a nm²", "abbreviations": {"PhEt": "ethylbenzene, C8H10"}, "face": "Mo(321)", "about": "Part of a network of reactions for the thermal atomic layer deposition of Mo on itself. The slab was cut from the crystal at rev-vdW-DF2's lattice (a = 3.149 Å), and is 8.2 Å thick, with its lowest 45% of atoms held. It has narrow (110) terraces, between close-packed steps. In rev-vdW-DF2's tests of this slab with Cl, CO and an adatom, a finer k-mesh than the energies' moved an energy of adsorption by up to 0.02 eV (0.9%), a wider cell (where the site was the same) by 0.010 eV (0.5%), and more held layers by 0.007 eV (0.4%), where the percentages are of those energies' mean size.", "method": "Plane-wave PAW DFT in our DFT code. rev-vdW-DF2 made the structures and vibrations, from starts that learned potentials proposed, and r²SCAN+rVV10, optB88-vdW and RPBE are single points on those structures. optB88-vdW is close kin to rev-vdW-DF2, so their agreement shows little. RPBE has no dispersion, so it binds large fragments too weakly, to the slab and to each other. A star marks what is adsorbed. Energies are electronic, with no zero-point energy unless they say so. PET-MAD ran with D3 dispersion. The slab is Mo99, with its lowest 45 atoms held, in a cell of 1.67 nm² by 27.5 Å, with a dipole correction. Its k-mesh is 2×2 shifted for structures and 2×2 shifted for energies, which are extrapolated from a Gaussian smearing of 0.2 eV. Each energy had a search for lower electronic states. rev-vdW-DF2's also tested for a magnet, and the other methods have spin only where it found one. In a bond or a structure the slab's atoms are marked (s) and the layer's (l), and z is from the slab's highest atom under the layer alone. Atoms count as bonded within 1.22 times the sum of their covalent radii plus 0.1 Å, and hollows of different stacking aren't told apart. Wavenumbers are with the slab held still, so by the reduced mass the stretch of a bond to one of its atoms is too low, by up to about half where that atom is much the lighter. The layer is held still too, so the stretch of a heavy atom's bond to one of its light atoms can be several times too low. The layer's copies are spectators, and whatever the equation names is added to them. Every structure has that same count, which stay whole on the slab but are arranged anew, and its energy is taken against the layer alone, as its own search arranged it, which needn't be the lowest way. What is added can squeeze the spectators into the rest of a small cell, which can cost more than on a wide face at this coverage. Only a metal atom that is added, bare or in a complex, may bond to spectators, and not if one of its ligands is their like. Any other bond to one counts as another species, and so as another step. Whether such a layer would form, or last at a process's temperature, isn't tested here. Each reactant and product is at its lowest found, in a cell of its own with the whole layer.", "the_layer_alone_in_rev-vdW-DF2": {"copies_by_their_bonds": {"C to 1 Mo (×2); C to 2 Mo (×4)": 1, "C to 1 Mo (×3); C to 2 Mo (×4); H to 1 Mo": 1}}, "search": "The learned potential PET-MAD began 18 scans and 40 guesses with the bonds half made, tried tops in 112 further arrangements of the spectators, and refined the lowest. DFT tried 3 of its lowest paths, and a lower one may exist. Moves between sites, of the spectators too, are taken to be faster than the step.", "known_errors": ["Against 15 barriers of small molecules on Ru, Rh, Ir and NiAl, derived from measurements (three are those of functionals that match molecular beams, one of them RPBE), the mean absolute error was 0.41 eV (46% of the mean size) in rev-vdW-DF2, 0.50 (55%) in r²SCAN+rVV10, 0.35 (39%) in optB88-vdW and 0.16 (18%) in RPBE. On average rev-vdW-DF2 put the 7 from the gas 0.56 eV (77%) too low, the 5 splittings on the surface 0.29 eV (31%) too low and the 3 recombinations 0.28 eV (22%) too high. In rev-vdW-DF2, 29 differences between them of over 0.2 eV (0.87 on average) were 58% off, and 86% had the right sign. So rev-vdW-DF2 missed our pass mark (0.2 eV and 25%, with differences under 50% off and 85% right in sign). RPBE met it. Trends between faces are barely tested. No measured case had a halogen, a precursor or a large ligand, or was on Mo or a silicide.", "That check is of clean faces. Among spectators only two values were checked, water's binding among O on Ru and CO's barrier to burning among O on Rh (with 0.44 of a layer, against the measured 0.5), and the mean absolute error was 0.18 eV (20% of the mean size) in rev-vdW-DF2, 0.33 (37%) in r²SCAN+rVV10, 0.18 (21%) in optB88-vdW and 0.27 (30%) in RPBE. These are too few for a pass.", "A lower arrangement may exist. A fragment that is no step's reactant has seldom had such a start.", "Of 161 random states and tops on covered faces, a search twice as long from another seed found one lower by over 0.1 eV for 29 (18%), by 1.12 eV at most, and only a higher one for 25. It found one for 1 of the 2 that had none.", "In 14 random cases with no spin in the narrower cells, VASP's r²SCAN+rVV10 gave the saddles' heights over their two ends within 0.008 eV of this program's on average (1.0% of their mean size), and 0.04 eV at worst."], "outcome": "The top is a saddle that was converged on DFT's forces, with a negative curvature along its mode. DFT relaxations from its two sides gave the structures before and after it. Those could stop at 0.05 eV/Å, so either may be a shelf and no true minimum.", "top_above_the_reactants_eV": {"covered": {"rev-vdW-DF2": 0.25, "r²SCAN+rVV10": 0.28, "optB88-vdW": 0.26, "RPBE": 0.31, "range": "0.06 eV, 22% of their mean size (0.03 eV without RPBE)"}, "clean": {"rev-vdW-DF2": 0.3, "r²SCAN+rVV10": 0.37, "optB88-vdW": 0.32, "RPBE": 0.43}}, "top_above_the_free_molecule_eV": {"covered": {"rev-vdW-DF2": -0.66, "r²SCAN+rVV10": -0.74, "optB88-vdW": -0.7, "RPBE": 0.11, "range": "0.85 eV, 154% of their mean size (0.08 eV without RPBE)", "signs": "differ, but only by RPBE's"}, "clean": {"rev-vdW-DF2": -0.74, "r²SCAN+rVV10": -0.83, "optB88-vdW": -0.73, "RPBE": -0.03}}, "top_above_the_products_eV": {"covered": {"rev-vdW-DF2": 2.1, "r²SCAN+rVV10": 2.32, "optB88-vdW": 2.14, "RPBE": 2.09, "range": "0.23 eV, 11% of their mean size (0.22 eV without RPBE)"}, "clean": {"rev-vdW-DF2": 2.03, "r²SCAN+rVV10": 2.23, "optB88-vdW": 2.09, "RPBE": 2.12}}, "reaction_energy_eV": {"covered": {"rev-vdW-DF2": -1.85, "r²SCAN+rVV10": -2.04, "optB88-vdW": -1.89, "RPBE": -1.79, "range": "0.25 eV, 13% of their mean size (0.19 eV without RPBE)", "signs": "agree"}, "clean": {"rev-vdW-DF2": -1.73, "r²SCAN+rVV10": -1.87, "optB88-vdW": -1.78, "RPBE": -1.7}}, "rise_of_the_top_from_the_clean_face_eV": {"rev-vdW-DF2": 0.08, "r²SCAN+rVV10": 0.09, "optB88-vdW": 0.04, "RPBE": 0.14, "range": "0.10 eV, of values near zero (0.05 eV without RPBE)", "signs": "agree"}, "rates": {"about": "By transition-state theory, at kT/h over the highest in free energy of the top and the two sides, with no tunnelling, diffusion or count of equivalent paths. Where two fragments meet, a constant is per site, and is to be multiplied by both coverages. The adsorbate's atoms vibrate harmonically on a rigid slab, with imaginary modes and those under 50 cm⁻¹ raised to that, which understates the entropy of what is loosely bound. They leave out the layer's own vibrations and the entropy of its arrangements.", "°C": [200, 300, 400], "forward": {"rev-vdW-DF2_zero_point_change_to_the_top_eV": -0.2, "rev-vdW-DF2_prefactor_over_the_top_at_300_°C_per_s": "6.6e+12", "log10_rate_constant_per_s": {"rev-vdW-DF2": [12.2, 12.3, 12.5], "r²SCAN+rVV10": [11.9, 12.1, 12.3], "optB88-vdW": [12.1, 12.3, 12.5], "RPBE": [11.6, 11.9, 12.1], "range": [0.6, 0.4, 0.4], "range_without_RPBE": [0.3, 0.2, 0.2]}}, "backward": {"rev-vdW-DF2_zero_point_change_to_the_top_eV": -0.08, "rev-vdW-DF2_prefactor_over_the_top_at_300_°C_per_s": "1.8e+13", "log10_rate_constant_per_s": {"rev-vdW-DF2": [-8.4, -4.5, -1.8], "r²SCAN+rVV10": [-10.7, -6.5, -3.5], "optB88-vdW": [-8.8, -4.9, -2.1], "RPBE": [-8.3, -4.5, -1.8], "range": [2.4, 2.0, 1.7], "range_without_RPBE": [2.3, 2.0, 1.7]}}, "from_the_gas": {"about": "Of an ideal gas that is trapped at every collision, and then either leaves or takes this step, on 15 sites a nm². It assumes a free way to where the path begins, which may be a ready hole in the layer, so the real chance may be orders of magnitude lower.", "collisions_per_site_and_s_at_10_Pa": [14000.0, 13000.0, 12000.0], "log10_chance_per_collision_if_the_way_in_is_free": {"rev-vdW-DF2": [0.0, 0.0, 0.0], "r²SCAN+rVV10": [0.0, 0.0, 0.0], "optB88-vdW": [0.0, 0.0, 0.0], "RPBE": [-3.0, -3.0, -2.9], "range": [3.0, 3.0, 2.9], "range_without_RPBE": [0.0, 0.0, 0.0]}}}, "in_rev-vdW-DF2": {"apart": {"CH3OH*": "O to 1 Mo", "CH3O*": "O to 2 Mo", "H*": "H to 2 Mo"}, "along_the_path": {"before": {"eV_against_the_top_on_the_structures_mesh": -0.23, "parting_O5–H6_Å": 1.01, "bonded": "O to 2 Mo"}, "top": {"eV_against_the_top_on_the_structures_mesh": 0.0, "parting_O5–H6_Å": 1.28, "bonded": "O to 2 Mo"}, "after": {"eV_against_the_top_on_the_structures_mesh": -2.02, "parting_O5–H6_Å": 3.39, "bonded": "O to 2 Mo; H to 3 Mo"}}, "at_the_top": {"bonds_to_the_slab_Å": {"O5–Mo(s)": [2.26, 2.29]}, "own_bonds_Å": {"C1–H2": 1.1, "C1–H3": 1.1, "C1–H4": 1.1, "C1–O5": 1.45}, "bader_charge_e": -0.41, "bader_charges_e": {"C1": 0.43, "H2": 0.02, "H3": 0.03, "H4": 0.03, "O5": -1.1, "H6": 0.18}, "work_function_eV": {"the_layer_alone": 3.6, "with_it": 3.52}, "wavenumbers_cm-1": "1403i 76 89 107 175 248 293 537 921 1010 1120 1144 1394 1432 1435 2933 3010 3024", "to_the_nearest_spectators_Å": ["H4–H(l) 2.32", "H2–H(l) 2.42"], "structure_Å": "C1 0.00 0.00 2.69; H2 0.45 0.95 3.02; H3 0.53 -0.84 3.16; H4 -1.06 -0.03 2.97; O5 0.12 -0.12 1.26; H6 -0.54 0.69 0.52; Mo(s) -0.49 -1.89 -0.05; Mo(s) 1.92 -0.39 -0.09; H(l) -3.07 0.82 2.16; H(l) 1.28 2.70 1.56"}}, "notes": ["Some of the clean face's values are from a cell of another width."], "doubts": ["The barrier to getting through the layer from the gas has no estimate here, and may be what limits this step."], "run_times": ["a search for a fragment's layers with the learned potential PET-MAD (225 atoms): 5,498 s on 16 vCPUs (AMD EPYC).", "anneals by molecular dynamics, and relaxations with a learned potential, and not DFT (135 atoms): 91 s on one shared H100.", "relaxations with a learned potential, and not DFT (135 atoms): 1 s on one shared H100.", "rev-vdW-DF2 relaxation of a slab in our DFT code, 4 runs (135 atoms): 321 to 758 s each on 16 vCPUs (AMD EPYC, Intel Xeon).", "rev-vdW-DF2 single point on a slab in our DFT code, with a search for lower electronic states, 3 runs (135 to 141 atoms): 79 to 1,246 s each on 16 vCPUs (AMD EPYC, Intel Xeon).", "a search for a fragment's poses with the learned potential PET-MAD (105 atoms): 168 s on 16 vCPUs (Intel Xeon).", "a search for a step's saddles with the learned potential PET-MAD, 2 runs (105 to 141 atoms): 859 to 2,368 s each on 16 vCPUs (AMD EPYC).", "a search for a fragment's poses among spectators with the learned potential PET-MAD (141 atoms): 516 s on 16 vCPUs (Intel Xeon).", "rev-vdW-DF2 search for a saddle and its ends in our DFT code, with the learned potential PET-MAD choosing the steps (141 atoms): 1,995 s on 16 vCPUs (AMD EPYC).", "r²SCAN+rVV10 single point on a slab in our DFT code, with a search for lower electronic states, 2 runs (135 to 141 atoms): 499 to 502 s each on 16 vCPUs (AMD EPYC, Intel Xeon).", "optB88-vdW single point on a slab in our DFT code, with a search for lower electronic states, 2 runs (135 to 141 atoms): 86 to 123 s each on 16 vCPUs (AMD EPYC, Intel Xeon).", "RPBE single point on a slab in our DFT code, with a search for lower electronic states, 2 runs (135 to 141 atoms): 60 to 86 s each on 16 vCPUs (AMD EPYC, Intel Xeon).", "rev-vdW-DF2 force constants of an adsorbate by finite differences in our DFT code (141 atoms): 4,149 s on 16 vCPUs (Intel Xeon)."]}